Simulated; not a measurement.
{"formula": "Mg2Ni3O8", "space_group": "C2/m", "property": "surface energy and band edges", "of": {"face": "(0 0 1)", "terminations": ["O, with O at 0.15 Å and 2 Ni at 0.44 Å beneath it as cut", "Mg, with 2 O at 0.16 Å beneath it as cut"]}, "method": {"name": "r²SCAN+U (U = 2.4 eV on Ni) on a slab, with HSE06 for the band edges that are marked so", "program": "dft", "known_error": "In our tests on ten faces, ionisation energies were on average 0.4 eV off in HSE06 and 0.8 in r²SCAN, and up to 1.1 and 1.7 too low (MgO), and seven faces' affinities 0.3 and 0.4 eV off on average, and up to 0.9 and 1.2; the surface energy is untested. No slab in those tests had a U."}, "notes": ["The slab has no spin, so any moment that Ni would take up at the face is left out.", "The band edges are the crystal's own, and leave out the face's states in the gap, which either side may hold.", "The cut breaks 10.8 Ni–O (1.85 to 1.86 Å) and 7.2 Mg–O (2.02 to 2.32 Å) bonds per nm², for the two new faces together.", "The slab's two sides differ, so its energy and stress are their means, and any pair of numbers is in the order of the terminations.", "With a U, the d or f electrons at a face may have several states, and no other was sought.", "The slab is bare and stoichiometric. A learned potential (PET-OMat) chose its cut and starting positions, from which r²SCAN+U relaxed it, with its middle held. A reconstruction may have been missed.", "The remaining notes are on the crystal's structure and ground state.", "In a compound of low-spin Fe, Co or Ni without moments, the gap in r²SCAN+U can be too wide as well as too narrow."], "caution": "Some of these results are doubtful; see the notes after them.", "values": {"mean_surface_energy_J_per_m2": 1.61, "ionisation_energy_eV": [7.6, 6.62], "electron_affinity_eV": [6.22, 5.23], "ionisation_energy_hse06_eV": [8.41, 7.4], "electron_affinity_hse06_eV": [5.81, 4.8], "filled_surface_states_above_valence_top_eV": 0.48, "empty_surface_states_below_conduction_bottom_eV": 0.24, "mean_tensile_surface_stress_averaged_over_directions_N_per_m": -0.5, "outer_atoms_move_out_from_slab_middle_A": [{"O": -0.12}, {"Mg": -0.45}]}, "structure": {"cell": {"a": 9.949, "b": 5.584, "c": 4.742, "beta": 108.07}, "sites": [["Mg", "4i", 0.2804, 0, 0.8562], ["Ni", "2a", 0, 0, 0], ["Ni", "4h", 0, 0.2544, 0.5], ["O", "4i", 0.103, 0, 0.402], ["O", "4i", 0.3918, 0, 0.564], ["O", "8j", 0.1122, 0.2263, 0.8911]], "relaxed_in": "r²SCAN+U (U = 2.4 eV on Ni)", "starting_structure": "a calculated one from the Alexandria database", "slab": {"atoms": 65, "thickness_A": 22.5, "surface_cell": {"a": 5.58, "b": 5.7, "gamma": 119.3}}}, "ground_state": {"method": "r²SCAN+U", "program": "dft", "energy_above_hull_meV_per_atom": 74, "magnetic_order": "none"}, "notes_on_the_results": {"notes": ["The band edges in HSE06 rest on its gap for the crystal, of 2.60 eV. If this gap lies between the filled and the empty d levels of Ni, HSE06 may overstate it, since in pyrite it sets such levels over 1 eV farther apart than GW does (Zhang and Jiang, 2021, Front. Chem. 9, 747972).", "The remaining notes are on the crystal's structure and ground state.", "Learned potentials relaxed some other structures of this formula and put them higher, and DFT didn't calculate them, so one may still be lower."]}, "run_times": {"this_property": ["The learned potential PET-OMat, first guess at the structure, which DFT may not use (13 atoms): 13 s on 4 vCPUs (AMD EPYC).", "The learned potential PET-OMat, screening and relaxations of candidate slabs, 3 runs (at most 128 atoms): from 2.0 min (1 face) to 12 min (15 faces) on 16 vCPUs (AMD EPYC), summing to 16 min.", "r²SCAN+U relaxation in a fixed cell (39 atoms, 12 k-points, cell with vacuum, 6 steps): 31 s on 4 vCPUs (AMD EPYC 9R45).", "r²SCAN+U relaxation in a fixed cell, 5 runs (cell with vacuum): from 23 s (39 atoms, 9 k-points, 7 steps) to 59 s (65 atoms, 16 k-points, 5 steps) on 16 vCPUs, summing to 3.4 min.", "r²SCAN+U single point, 10 runs: from 9 s (13 atoms, 120 k-points) to 38 s (13 atoms, 288 k-points) on 4 vCPUs, summing to 4.0 min.", "r²SCAN+U single point, 13 runs: from 14 s (39 atoms, 12 k-points, cell with vacuum) to 6.2 min (130 atoms, 60 k-points, cell with vacuum) on 16 vCPUs, summing to 26 min.", "r²SCAN+U single point with band energies, 3 runs (65 atoms, cell with vacuum): from 86 s (36 k-points, bands at 28 k-points) to 1.8 min (36 k-points, bands at 24 k-points) on 16 vCPUs (Intel Xeon), summing to 4.9 min.", "r²SCAN+U single point with band energies, 2 runs (13 atoms, bands at 1 k-point): 9 s (60 k-points) and 12 s (135 k-points) on 4 vCPUs (Intel Xeon).", "HSE06 single point with band energies (13 atoms, 135 k-points, bands at 4 k-points): 45 s on 16 vCPUs (Intel Xeon).", "HSE06 single point, 3 runs (39 atoms, cell with vacuum): from 50 s (12 k-points) to 83 s (9 k-points) on 16 vCPUs, summing to 3.3 min.", "Together these used 15 vCPU-hours.", "These runs were for 5 cuts of its faces together."]}}